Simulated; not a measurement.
{"formula": "AgMnPO4", "space_group": "P-1", "property": "dielectric response", "method": {"name": "r²SCAN+U (U = 1.7 eV on Mn) finite displacements for the vibrations and the Born charges, by forces and Berry phases, and HSE06 perturbation theory for the electronic permittivity, at 0 K, in its magnetic order", "program": "dft", "known_error": "In our tests of this method on magnetic insulators in which HSE06 gave a value, most of them with a U, the electronic permittivity was typically 5% from the measured one (12 crystals, whose mean errors reached 10%), and the static one typically 7% (15, many measured at room temperature, whose mean errors reached 21%)."}, "notes": ["Perturbation theory here doesn't take r²SCAN with spin, so the electronic permittivity is HSE06's, on the same structure.", "The indices and the reflectance, at normal incidence, hold well below the gap and above the vibrations, and the polarisability is by Clausius and Mossotti's relation. A single permittivity is a mean over directions, and the single index and the reflectance follow from the mean electronic permittivity. The principal indices are listed lowest first, and the birefringence is their spread.", "Tensors have x along a and y in the plane of a and b, and a Born tensor is that of the atom at its site's listed position, with a row for each direction of the field. An element's sites are numbered in the structure's order.", "The listed frequencies are harmonic, at Γ and transverse, with each degenerate set given once. Stability away from Γ wasn't calculated.", "The remaining notes are on the crystal's structure and ground state.", "In our tests on oxides, the gap in r²SCAN with a U missed measured ones by 0.5 eV on average, and was about as often too wide as too narrow.", "r²SCAN+U can choose the wrong magnetic order, or give one to a crystal that really has none."], "structure": {"cell": {"a": 5.73, "b": 6.645, "c": 9.69, "alpha": 74.33, "beta": 80.47, "gamma": 77.67}, "sites": [["Ag", "2i", 0.1748, 0.4772, 0.2587], ["Ag", "2i", 0.3066, 0.6247, 0.6224], ["Mn", "2i", 0.2182, 0.8313, 0.9286], ["Mn", "2i", 0.339, 0.9341, 0.288], ["P", "2i", 0.1865, 0.1503, 0.5881], ["P", "2i", 0.3113, 0.2907, 0.9632], ["O", "2i", 0.0742, 0.7365, 0.3764], ["O", "2i", 0.1301, 0.1627, 0.9421], ["O", "2i", 0.2193, 0.1229, 0.4343], ["O", "2i", 0.2275, 0.5272, 0.904], ["O", "2i", 0.2327, 0.9326, 0.6988], ["O", "2i", 0.3455, 0.2357, 0.1265], ["O", "2i", 0.372, 0.2807, 0.6036], ["O", "2i", 0.4343, 0.7825, 0.1112]], "relaxed_in": "r²SCAN+U (U = 1.7 eV on Mn)", "starting_structure": "a calculated one from the Materials Project"}, "values": {"static_permittivity": 12.5, "electronic_permittivity": 3.28, "ionic_permittivity": 9.27, "refractive_index": 1.81, "principal_refractive_indices": [1.802, 1.812, 1.817], "birefringence": 0.015, "reflectance_below_the_gap": 0.083, "electronic_polarisability_Å3_per_formula_unit": 8.88, "static_permittivity_tensor": [[20.6, 0.3, -0.6], [0.3, 7.2, -1.23], [-0.6, -1.23, 9.88]], "electronic_permittivity_tensor": [[3.28, 0.01, -0.02], [0.01, 3.3, 0], [-0.02, 0, 3.26]], "born_charges_e": [{"site": "Ag1", "mean": 1.33, "tensor": [[1.02, -0.02, -0.05], [-0.05, 1.61, 0.12], [-0.07, 0.07, 1.37]]}, {"site": "Ag2", "mean": 1.35, "tensor": [[1.04, 0.06, -0.02], [0.06, 1.63, 0.04], [-0.02, 0.06, 1.38]]}, {"site": "Mn1", "mean": 2.48, "tensor": [[2.41, 0.04, -0.04], [0.04, 2.6, -0.01], [-0.01, 0.08, 2.42]]}, {"site": "Mn2", "mean": 2.47, "tensor": [[2.31, 0, -0.12], [0.03, 2.53, 0.15], [-0.1, 0.09, 2.58]]}, {"site": "P1", "mean": 3.61, "tensor": [[3.77, -0.02, 0.09], [-0.06, 3.46, -0.13], [0.02, 0.01, 3.59]]}, {"site": "P2", "mean": 3.59, "tensor": [[3.65, -0.05, 0.08], [-0.03, 3.51, -0.1], [0.11, -0.27, 3.62]]}, {"site": "O1", "mean": -1.83, "tensor": [[-2.31, 0.28, 0.27], [0.5, -1.81, -0.22], [0.3, -0.18, -1.37]]}, {"site": "O2", "mean": -1.86, "tensor": [[-2.29, -0.48, 0.1], [-0.49, -2.0, -0.09], [0.02, -0.11, -1.3]]}, {"site": "O3", "mean": -1.85, "tensor": [[-1.23, 0.04, -0.08], [0.04, -1.75, -0.46], [-0.05, -0.43, -2.58]]}, {"site": "O4", "mean": -1.83, "tensor": [[-1.27, 0.07, -0.13], [0.08, -2.57, 0.37], [-0.12, 0.41, -1.64]]}, {"site": "O5", "mean": -1.87, "tensor": [[-1.31, -0.01, -0.17], [0.03, -2.18, 0.69], [-0.12, 0.59, -2.11]]}, {"site": "O6", "mean": -1.86, "tensor": [[-1.41, 0.15, -0.16], [0.07, -1.5, -0.01], [-0.19, 0.05, -2.66]]}, {"site": "O7", "mean": -1.84, "tensor": [[-2.26, -0.35, -0.11], [-0.53, -1.9, 0.01], [-0.12, -0.03, -1.36]]}, {"site": "O8", "mean": -1.89, "tensor": [[-2.11, 0.29, 0.32], [0.32, -1.62, -0.35], [0.35, -0.33, -1.94]]}], "infrared_active_frequencies_cm-1": [39, 54, 60, 74, 80, 92, 97, 117, 140, 161, 175, 184, 193, 208, 219, 242, 256, 261, 282, 288, 294, 398, 410, 466, 499, 531, 536, 547, 555, 569, 588, 927, 931, 963, 973, 977, 997, 1082, 1118], "permittivity_that_each_adds": [2.68, 0.01, 1.46, 0.29, 0.09, 0.05, 0.55, 0.15, 0.23, 0.08, 0.39, 0.07, 0.21, 0.16, 0.84, 0.06, 0.07, 0.09, 0.31, 0.43, 0.14, 0.01, 0.0, 0.0, 0.0, 0.06, 0.02, 0.08, 0.06, 0.07, 0.02, 0.03, 0.02, 0.12, 0.12, 0.14, 0.08, 0.05, 0.03], "other_optical_frequencies_cm-1": [32, 51, 59, 65, 78, 80, 100, 104, 123, 129, 134, 152, 165, 172, 174, 189, 209, 234, 241, 263, 277, 292, 306, 315, 389, 397, 421, 451, 542, 547, 563, 579, 585, 597, 933, 938, 948, 968, 987, 1021, 1062, 1085], "highest_polar_longitudinal_frequency_cm-1": 1146}, "ground_state": {"method": "r²SCAN+U", "program": "dft", "energy_above_hull_meV_per_atom": 0, "magnetic_order": "antiferromagnetic"}, "notes_on_the_results": {"notes": ["Of the 9.27 that the ions add to the mean permittivity, 2.68 comes from the vibration at 39 cm⁻¹ (kinetic energy 59% Ag, 20% O and 13% Mn), 1.46 from that at 60 cm⁻¹ (37% Ag, 35% O and 26% Mn) and 0.84 from that at 219 cm⁻¹ (53% Mn, 35% O and 10% P). The polar vibrations' mean frequency, weighted by what each adds and taken over inverse squares, is 62 cm⁻¹.", "The lowest optical vibration's kinetic energy is 99% Ag, and the highest one's 61% O and 39% P.", "The structure's symmetry forbids piezoelectricity.", "For comparison, the crystal was relaxed again and calculated wholly in PBEsol, with a U of 3.9 eV on Mn. Its volume there is 0.2% larger. Its gap on the k-mesh is then 1.69 eV. That gives a mean electronic permittivity of 3.78 and a static one of 12.6, with the lowest vibration at 33 cm⁻¹. That relaxation, and any run in PBEsol with phonons or Berry phases, count in this record's times, but not in its values."]}, "run_times": {"this_property": ["r²SCAN+U finite-difference Γ-point phonons with their ground state (56 atoms, 24 k-points, spin-polarised): 57 min on 16 vCPUs (AMD EPYC).", "r²SCAN+U single point with Berry-phase polarisation, 85 runs (56 atoms, 45 k-points, spin-polarised): 34 s to 2.6 min each on 16 vCPUs (AMD EPYC), summing to 2.2 h.", "HSE06 single point (56 atoms, 12 k-points, spin-polarised): 94 s on 16 vCPUs (AMD EPYC).", "HSE06 DFPT permittivity and Born charges with their ground state (56 atoms, 12 k-points, further k-points of its own for the field's response, spin-polarised): 24 min on 32 vCPUs (AMD EPYC).", "PBEsol+U single point, 2 runs (56 atoms, spin-polarised): 15 s (16 k-points) and 52 s (72 k-points) on 16 vCPUs (AMD EPYC).", "PBEsol+U relaxation (56 atoms, 16 k-points, spin-polarised, 7 steps): 36 s on 16 vCPUs (AMD EPYC).", "PBEsol+U single point with band energies, 2 runs (56 atoms, 72 k-points, spin-polarised): 47 s (bands at 7 k-points) and 77 s (bands at 85 k-points) on 16 vCPUs (AMD EPYC).", "PBEsol+U DFPT Γ-point phonons, permittivity and Born charges with their ground state (56 atoms, 24 k-points, further k-points of its own for the field's response, spin-polarised): 37 min on 16 vCPUs (AMD EPYC).", "Together these used 75 vCPU-hours."]}}